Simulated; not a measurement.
{"formula": "MnCl2·H2O", "space_group": "Pnma", "property": "vacancy", "of": {"defect": "Cl vacancy", "site": ["Cl", "4c", 0.4657, 0.25, 0.6287], "charge": 0}, "method": {"name": "r²SCAN+U+rVV10 (U = 1.7 eV on Mn) supercell, relaxed in a fixed cell", "program": "dft"}, "notes": ["It is in an antiferromagnetic supercell of 96 atoms that repeats every 11.6 Å.", "With a U, the energy of elemental Cl has a shift that is fitted to measured formation enthalpies.", "In the compound the chemical potential of Cl is at most its element's, and wherever it is lower, the vacancy costs less by as much.", "Only the neutral defect was calculated, though in a crystal with a gap a charged one may cost less.", "An element's sites are numbered in the order in which the structure lists them.", "The remaining notes are on the crystal's structure and ground state.", "In our tests on five chlorides and bromides, the gap in r²SCAN with a U was up to 1.5 eV too narrow.", "r²SCAN+U+rVV10 can choose the wrong magnetic order, or give one to a crystal that really has none."], "caution": "The crystal's structure or ground state is in some doubt; see the notes after the results.", "structure": {"cell": {"a": 8.958, "b": 3.669, "c": 11.35}, "sites": [["Mn", "4c", 0.1835, 0.25, 0.0193], ["O", "4c", 0.3399, 0.25, 0.1572], ["H", "4c", 0.3136, 0.25, 0.2403], ["H", "4c", 0.4478, 0.25, 0.1496], ["Cl", "4c", 0.1855, 0.25, 0.4085], ["Cl", "4c", 0.4657, 0.25, 0.6287]], "relaxed_in": "r²SCAN+U+rVV10 (U = 1.7 eV on Mn)", "starting_structure": "a measured one, of the deuterated compound, from the Crystallography Open Database"}, "values": {"formation_energy_with_its_atom_put_in_its_element_eV": 4.22, "element_as": "Cl₂'s fitted energy", "change_of_net_moment_muB": 1.0}, "ground_state": {"method": "r²SCAN+U+rVV10", "program": "dft", "energy_above_hull_meV_per_atom": 0, "magnetic_order": "antiferromagnetic", "kind_of_order_is_decided_in_this_method": false}, "notes_on_the_results": {"notes": ["Of the sites that DFT relaxed, the cheapest is Cl2.", "Relaxing moves the nearest atoms: 3 Mn by 0.12 Å inwards on average; 2 H by 0.01 Å outwards on average. The only distance that shortens by 0.4 Å or more, to under 3.6 Å, is O–O, from 3.67 to 3.26 Å.", "The crystal's gap in r²SCAN+U+rVV10 is 4.13 eV, and the vacancy leaves 1.0 electrons in it, about 2.2 eV above the valence band. Its empty levels lie down to about 0.2 eV under the conduction band.", "Taken as a simple anion's, the vacancy frees one electron. A U can hold it on single atoms, so relaxations were started with it on chosen atoms, and with none chosen. In the lowest, no single atom with a U takes up much of it. Every start ended in that state. Other placements may be lower.", "A learned potential (PET-OMat) gave DFT its first guesses, and found no other low minimum by pushing the atoms around this vacancy. Also relaxed: Cl1 from its first guess, 0.13 eV higher (its largest move is H's 1.41 Å, its tightest new contact is Mn–Mn at 3.21 Å and its highest filled level lies about 2.5 eV above the valence band); Cl1 from a pushed guess, 0.18 eV higher (its largest move is H's 1.43 Å, its tightest new contact is Mn–Mn at 3.12 Å and its highest filled level lies about 2.7 eV above the valence band).", "The remaining notes are on the crystal's structure and ground state.", "The magnetic order is undecided, since the lowest states are too close to rank with confidence.", "The gap depends on the order: in r²SCAN+U+rVV10 and on the same k-points, another state, with a net moment of 5.0 μB per formula unit, has a gap that is 0.05 eV narrower."]}, "run_times": {"this_property": ["The learned potential PET-OMat, relaxations of a supercell with a vacancy (95 atoms, 2 defect positions): 5.7 min on 16 vCPUs (AMD EPYC).", "r²SCAN+U+rVV10 relaxation in a fixed cell, 9 runs (9 k-points, spin-polarised): from 14 min (96 atoms, 5 steps) to 1.9 h (95 atoms, 27 steps) on 16 vCPUs, summing to 7.7 h.", "r²SCAN+U+rVV10 relaxation in a fixed cell (95 atoms, 9 k-points, spin-polarised, 7 steps): 16 min on 32 vCPUs (AMD EPYC).", "r²SCAN+U+rVV10 single point, 4 runs (spin-polarised): from 29 s (24 atoms, 36 k-points) to 13 min (95 atoms, 16 k-points) on 16 vCPUs, summing to 21 min.", "r²SCAN+U+rVV10 relaxation in a fixed cell, with its SCF unconverged (95 atoms, 9 k-points, spin-polarised): 23 min on 16 vCPUs (AMD EPYC).", "Together these used 146 vCPU-hours.", "Its runs, timed or not, include those on the perfect crystal, but not any shared ones behind its element's energy."]}}